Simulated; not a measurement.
{"step": "NH* → H* + N*", "face": "CoSi₂(110)", "about": "Part of a network of reactions for the thermal atomic layer deposition of CoSi2 on itself. The slab was cut from the crystal at rev-vdW-DF2's lattice (a = 5.349 Å), and is 7.6 Å thick, with its lowest 60% of atoms held and Co and Si outermost. In rev-vdW-DF2 its surface energy is 16% above that of the lowest face that was tried, (111), at chemical potentials midway between those of the film's equilibria with its two neighbouring solids. In rev-vdW-DF2's tests of this slab with Cl, CO and an adatom, a finer k-mesh than the energies' moved an energy of adsorption by up to 0.03 eV (1.8%), a wider cell (where the site was the same) by 0.02 eV (1.3%), and more held layers by 0.03 eV (1.8%), where the percentages are of those energies' mean size.", "method": "Plane-wave PAW DFT in our DFT code. rev-vdW-DF2 made the structures and vibrations, from starts that learned potentials proposed, and r²SCAN+rVV10, optB88-vdW and RPBE are single points on those structures. optB88-vdW is close kin to rev-vdW-DF2, so their agreement shows little, and RPBE has no dispersion, so it binds large fragments too weakly. A star marks what is adsorbed. Each fragment is alone in its cell on a clean face, where a film that grows is crowded and rough. Energies are electronic, with no zero-point energy unless they say so. The slab is Co30Si60, with its lowest 54 atoms held, in a cell of 1.21 nm² by 22.5 Å, with a dipole correction. Its k-mesh is 2×2 shifted for structures and 3×3 shifted for energies, which are extrapolated from a Gaussian smearing of 0.2 eV. Each energy had a search for lower electronic states. rev-vdW-DF2's also tested for a magnet, and the other methods have spin only where it found one. Wavenumbers are with the slab held still, so by the reduced mass the stretch of a bond to one of its atoms is too low, by up to about half where that atom is much the lighter. Reactants and products are each at their lowest found, and apart, from runs that aren't among those timed here. Atoms count as bonded within 1.22 times the sum of their covalent radii plus 0.1 Å, and hollows of different stacking aren't told apart.", "search": "The learned potential PET-MAD began 18 scans and 40 guesses with the bonds half made, and refined the lowest, which it also tried at 24 other places. Another learned potential climbed from 32 copies of the lowest tops. DFT tried 2 of the lowest paths, and a lower one may exist. Moves between sites and conformers are taken to be faster than the step. One calculator jumped between all these structures, which is the likely cause of any warning on its trajectory's energy.", "known_errors": ["Against 15 barriers of small molecules on Ru, Rh, Ir and NiAl, derived from measurements (three are those of functionals that match molecular beams, one of them RPBE), the mean absolute error was 0.41 eV (46% of the mean size) in rev-vdW-DF2, 0.50 (55%) in r²SCAN+rVV10, 0.35 (39%) in optB88-vdW and 0.16 (18%) in RPBE. On average rev-vdW-DF2 put the 7 from the gas 0.56 eV (77%) too low, the 5 splittings on the surface 0.29 eV (31%) too low and the 3 recombinations 0.28 eV (22%) too high. In rev-vdW-DF2, 29 differences between them of over 0.2 eV (0.87 on average) were 58% off, and 86% had the right sign. So rev-vdW-DF2 missed our pass mark (0.2 eV and 25%, with differences under 50% off and 85% right in sign). RPBE met it. Trends between faces are barely tested. No measured case had a halogen, a precursor or a large ligand, or was on Mo or a silicide.", "A random 162 steps were searched again on PET-MAD alone, about three times as hard and from another seed. In rev-vdW-DF2 its top was over 0.1 eV lower (about 14% of a typical barrier) in 24, and that much higher in 11. Only 10 of the lower ones were converged saddles that lead to the products, and those were at most 0.5 eV lower.", "As a test of the program alone, VASP made r²SCAN+rVV10 single points on the same structures for 1099 steps of smaller fragments without spin. Its barriers differed from our DFT code's by a mean 0.004 eV (0.6% of their mean size), and by at most 0.03."], "outcome": "The top is a saddle that was converged on DFT's forces, with a negative curvature along its mode. DFT relaxations from its two sides gave the structures before and after it. Those could stop at 0.05 eV/Å, so either may be a shelf and no true minimum.", "top_above_the_reactants_eV": {"rev-vdW-DF2": 1.66, "r²SCAN+rVV10": 1.75, "optB88-vdW": 1.67, "RPBE": 1.73, "range": "0.09 eV, 5% of their mean size (0.09 eV without RPBE)"}, "reaction_energy_eV": {"rev-vdW-DF2": 0.9, "r²SCAN+rVV10": 0.8, "optB88-vdW": 0.88, "RPBE": 1.04, "range": "0.24 eV, 27% of their mean size (0.10 eV without RPBE)", "signs": "agree"}, "rates": {"about": "By transition-state theory, at kT/h over the highest in free energy of the top and the two sides, with no tunnelling, diffusion or count of equivalent paths. Where two fragments meet, a constant is per site, and is to be multiplied by both coverages. The adsorbate's atoms vibrate harmonically on a rigid slab, with imaginary modes and those under 50 cm⁻¹ raised to that, which understates the entropy of what is loosely bound.", "°C": [200, 300, 400], "forward": {"rev-vdW-DF2_zero_point_change_to_the_top_eV": -0.17, "rev-vdW-DF2_prefactor_over_the_top_at_300_°C_per_s": "6.8e+12", "log10_rate_constant_per_s": {"rev-vdW-DF2": [-3.1, -0.3, 1.7], "r²SCAN+rVV10": [-4.0, -1.0, 1.1], "optB88-vdW": [-3.2, -0.4, 1.6], "RPBE": [-3.9, -0.9, 1.2], "range": [0.9, 0.7, 0.6], "range_without_RPBE": [0.9, 0.7, 0.6]}}, "backward": {"rev-vdW-DF2_zero_point_change_to_the_top_eV": -0.07, "rev-vdW-DF2_prefactor_over_the_top_at_300_°C_per_s": "7.3e+12", "log10_rate_constant_per_s": {"rev-vdW-DF2": [5.5, 6.8, 7.7], "r²SCAN+rVV10": [3.5, 5.1, 6.3], "optB88-vdW": [5.1, 6.5, 7.5], "RPBE": [6.1, 7.3, 8.2], "range": [2.6, 2.2, 1.9], "range_without_RPBE": [2.0, 1.7, 1.4]}}}, "in_rev-vdW-DF2": {"apart": {"NH*": "N to 2 Si", "H*": "H to 1 Co and 1 Si", "N*": "N to 1 Co and 2 Si"}, "along_the_path": {"before": {"eV_against_the_top_on_the_structures_mesh": -1.67, "parting_N1–H2_Å": 1.02, "bonded": "N to 2 Si"}, "top": {"eV_against_the_top_on_the_structures_mesh": 0.0, "parting_N1–H2_Å": 1.49, "bonded": "N to 1 Co and 2 Si; H to 1 Co"}, "after": {"eV_against_the_top_on_the_structures_mesh": -0.65, "parting_N1–H2_Å": 2.52, "bonded": "N to 1 Co and 2 Si; H to 1 Co and 1 Si"}}, "at_the_top": {"bonds_to_the_slab_Å": {"N1–Si(s)": [1.71, 1.73], "N1–Co(s)": [2.21], "H2–Co(s)": [1.81]}, "bader_charge_e": -1.73, "bader_charges_e": {"N1": -1.82, "H2": 0.09}, "work_function_eV": {"clean": 5.09, "with_it": 5.09}, "d_band_centre_of_the_bonded_atoms_when_clean_eV": -1.32, "largest_move_of_a_slab_atom_Å": 0.42, "wavenumbers_cm-1": "1351i 251 386 823 855 1036", "structure_Å": "N1 0.00 0.00 0.40; H2 -1.22 0.85 0.49; Co(s) 0.14 -0.22 -1.79; Si(s) -1.30 -1.02 -0.04; Si(s) 1.65 0.31 0.01; Co(s) -2.94 0.65 -0.03"}}, "run_times": ["a search for a fragment's poses with the learned potential PET-MAD (92 atoms): 151 s on 16 vCPUs (AMD EPYC).", "a search for a step's saddles with the learned potential PET-MAD (92 atoms): 836 s on 16 vCPUs (Intel Xeon).", "rev-vdW-DF2 search for a saddle and its ends in our DFT code, with the learned potential PET-MAD choosing the steps (92 atoms): 1,982 s on 16 vCPUs (Intel Xeon).", "rev-vdW-DF2 relaxation of a slab in our DFT code (90 atoms): 25 s on 16 vCPUs (AMD EPYC).", "rev-vdW-DF2 single point on a slab in our DFT code, with a search for lower electronic states, 3 runs (90 to 92 atoms): 28 to 506 s each on 16 vCPUs (AMD EPYC).", "r²SCAN+rVV10 single point on a slab in our DFT code, with a search for lower electronic states, 2 runs (90 to 92 atoms): 130 to 234 s each on 16 vCPUs (AMD EPYC, Intel Xeon).", "optB88-vdW single point on a slab in our DFT code, with a search for lower electronic states, 2 runs (90 to 92 atoms): 46 to 94 s each on 16 vCPUs (Intel Xeon).", "RPBE single point on a slab in our DFT code, with a search for lower electronic states, 2 runs (90 to 92 atoms): 50 to 68 s each on 16 vCPUs (Intel Xeon).", "searches for saddles and their ends with a learned potential, and not DFT (92 atoms): 13 s on one shared H100.", "rev-vdW-DF2 force constants of an adsorbate by finite differences in our DFT code (92 atoms): 620 s on 16 vCPUs (Intel Xeon)."]}